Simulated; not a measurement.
{"defect": "interstitial C", "place": "1.1 Å from the electrode's outer plane at interface 1", "stack": "amorphous Al₂O₃ between Ru(0001) electrodes", "series": ["Interstitial C, in a stack of amorphous Al₂O₃ between Ru(0001) electrodes, by its depth", "Interstitials at interface 1, in a stack of amorphous Al₂O₃ between Ru(0001) electrodes, by the element", "Interstitial C at the interface, for amorphous Al₂O₃ between electrodes, by the electrode"], "model": "The clean cell has 215 atoms and an area of 95 Å², with sides of 9.8 and 9.8 Å. It repeats the electrode and the oxide with no vacuum, so it's a shorted capacitor with two interfaces, whose outer planes of metal are 18.9 Å apart. The electrode is 5 atomic planes of hcp Ru(0001). It has r²SCAN's lattice. The oxide has its exact formula, with no further oxygen for the electrode. So thin a glass lies partly in layers along the electrodes. The learned potential PET-MAD melted the oxide and cooled it over 19 ps to its bulk's density, with springs that kept the electrode whole and the layers from mixing. r²SCAN took the lowest of 3 such stacks, tried 14 local disturbances on it (none of the last round lowered it by over 0.06 eV), and relaxed its atoms and period. It is one model, and a real interface has many structures. A barrier comes from a straight line through the oxide's inner potentials, extended towards the metal, though in a glass they can bend. ", "method": "Plane-wave PAW DFT, with waves that fade out about a cutoff of 510 eV and end at 561, a shifted 2×2×1 k-mesh and 0.2 eV of Gaussian smearing, extrapolated to none. The meta-GGA r²SCAN relaxed all the atoms. The screened hybrid HSE06, the meta-GGA LAK and the GGA PBEsol are single points on its structures. Each functional's last run had a search for lower electronic states, and a free spin unless a note says otherwise. A hybrid gives the oxide the widest gap of these, and is the least suited to the metal. The learned potential PET-MAD tried it in 14 voids of this region, and relaxed 30 more starts around the best. r²SCAN relaxed 4 of the resulting forms. Before r²SCAN's lowest form was chosen, another learned potential relaxed 64 distortions of the best so far, and r²SCAN relaxed 3 of the new forms that it gave. The lattice is the clean stack's. Every formation energy includes r²SCAN's step to a 4×4×1 mesh, which is −0.04 eV. The oxide's band edges are its bulk's in the same functional, lined up by the potential at its inner atoms. A glass's lie in the tails of its bands. The cell is neutral, so any charge on the defect comes from the electrodes, whose Fermi level sets it. Every value is for this cell's 10.5 × 10¹³ defects per cm², with no correction to a lone defect. Inside the oxide that density favours smaller charges, lowers a positive defect's levels and raises a negative one's. No value has vibrations or temperature.", "known_errors": "Against 10 measured barriers for electrons, in stacks with stoichiometric interfaces, HSE06 was 1.34 eV off on average (42% of their size), mostly too low. That failed our check, as it did no better between like cases than predicting no change. Against 8 measured barriers for electrons, in stacks with oxidised interfaces, HSE06 was 0.80 eV off on average (25% of their size), mostly too low. That failed our check, as it did no better between like cases than predicting no change. A defect's shift of the barrier had the measured sign in 9 of 9 cases in HSE06, as a median over sites, though 7 of those medians were under 0.1 eV. No formation energy or size of a shift was checked. Where this model's barriers differ from a real gate's, a defect inside the oxide can take another charge there, and its energy differs by about its charge times that. In r²SCAN, doubling the cell's area (at one k-point) lowered the formation energies of charged defects inside the oxide by 0.07 to 0.21 eV in HfO₂ (four cases, averaging 3.5% of their mean size) and by 0.4 to 0.5 eV in SiO₂ (three, 23%). It moved two in amorphous Al₂O₃ by −0.1 and +0.7 eV, the second of which had rebuilt the small cell's glass, and two at an interface by up to 0.06 eV. A harder search, from other random starts, agreed within 0.02 eV in 22 of 23 sampled cases, and lowered one O vacancy in a glass by 1.4 eV (23%). Both used only PET-MAD. Further starts from another learned potential lowered 5 of 50 cases by over 0.1 eV, by a median of 0.4 eV (19%) and up to 4.8, and the method says whether this case had those. No search annealed, so a lower form can still be missed, above all in a glass.", "notes": ["The defect's forces on r²SCAN's structure reach 0.6 eV/Å in HSE06, so a relaxation of its own would lower that energy.", "With a free spin HSE06 makes a false magnet of this electrode (0.30 μB on its average atom), so its values here have no spin."], "conventions": "A formation energy exchanges atoms with graphite. A solid element has its r²SCAN structure and no spin. Edges and peaks count from the Fermi level, and the near atoms' places from the defect, with z rising through the oxide from interface 1 to 2. The barrier runs from the Fermi level to the oxide's conduction edge. The bands' shift fades towards a far electrode because the two are shorted. The barrier's shift follows that of the bands back to the nearer interface, and a positive one raises the electrode's effective work function. A peak is one in the density of Kohn–Sham states on the oxide's atoms near the defect, between −5 and +2.8 eV, and isn't a charge transition level. An orbital of both spins that lay wholly on those atoms would count as two states.", "formation_energy_eV": {"HSE06": 0.25, "LAK": 0.6, "r²SCAN": 0.31, "PBEsol": 0.27}, "shift_of_that_barrier_eV": {"HSE06": 0.06, "LAK": 0.05, "r²SCAN": 0.05, "PBEsol": 0.04}, "agreement_of_the_functionals": {"formation_energy": "the same sign in all, with a spread of 0.35 eV, or 98% of its mean size", "shift_of_the_barrier": "the same sign in all, with a spread of 0.02 eV"}, "relaxed_structure": {"r²SCAN": {"bonds_angstrom": {"C216": {"Ru69": 1.89, "Ru66": 1.91, "Ru65": 1.98}}, "largest_move_of_a_host_atom_angstrom": {"within 5 Å": 0.12, "beyond": 0.04}, "near_atoms_angstrom": {"C216": [0.0, 0.0, 0.0], "Ru69": [-1.49, 0.51, -1.04], "Ru66": [0.46, -1.54, -1.03], "Ru65": [1.25, 1.17, -0.99], "O132": [2.79, 0.73, 0.43], "Ru52": [0.06, 0.08, -3.14], "Ru70": [-2.22, -2.15, -1.06], "Ru62": [3.09, -0.8, -1.06], "Ru68": [-0.67, 3.15, -1.05], "O197": [-0.53, 3.29, 1.55], "O143": [-0.47, 1.14, 3.71], "O103": [-3.24, 1.94, 1.0], "O161": [1.84, 1.83, 2.94], "Al160": [3.18, 0.71, 2.18], "Al207": [0.25, 2.57, 2.96], "Ru56": [-2.55, -0.59, -3.12], "Ru53": [-0.7, -2.51, -3.17]}}}, "other_minima_without_the_electronic_search": {"r²SCAN": [{"eV_higher": 0.06, "bonded_to": "three Ru"}, {"eV_higher": 0.12, "bonded_to": "three Ru and one Al"}, {"eV_higher": 0.48, "bonded_to": "three Ru"}, {"eV_higher": 1.11, "bonded_to": "three Ru and one O"}, {"eV_higher": 1.14, "bonded_to": "three Ru and one O"}]}, "electrons": {"HSE06": {"those_edges_as_the_layer_of_defects_shifts_them_eV": {"valence": -2.96, "conduction": 2.48}, "peaks_that_it_adds_in_that_gap": "none found", "bader_electrons_gained_by_the_electrode": -0.57, "bader_charges": {"C216": -0.64, "Ru69": 0.21, "Ru66": 0.16, "Ru65": 0.34}, "their_changes_from_the_clean_stack": {"Ru69": 0.21, "Ru66": 0.19, "Ru65": 0.18}, "shift_of_the_oxide's_bands_eV_by_distance_from_that_interface": {"4 Å": 0.05, "7 Å": 0.04, "10 Å": 0.03, "12 Å": 0.02, "15 Å": 0.01}}, "LAK": {"those_edges_as_the_layer_of_defects_shifts_them_eV": {"valence": -2.38, "conduction": 2.1}, "peaks_that_it_adds_in_that_gap": "none found", "bader_electrons_gained_by_the_electrode": -0.67, "bader_charges": {"C216": -0.74, "Ru69": 0.24, "Ru66": 0.19, "Ru65": 0.37}, "their_changes_from_the_clean_stack": {"Ru69": 0.25, "Ru66": 0.24, "Ru65": 0.21}, "spin_on_the_near_atoms_muB": 0.02, "shift_of_the_oxide's_bands_eV_by_distance_from_that_interface": {"4 Å": 0.05, "7 Å": 0.03, "10 Å": 0.02, "12 Å": 0.01, "15 Å": 0.0}}, "r²SCAN": {"those_edges_as_the_layer_of_defects_shifts_them_eV": {"valence": -2.27, "conduction": 2.11}, "peaks_that_it_adds_in_that_gap": "none found", "bader_electrons_gained_by_the_electrode": -0.61, "bader_charges": {"C216": -0.68, "Ru69": 0.22, "Ru66": 0.18, "Ru65": 0.35}, "their_changes_from_the_clean_stack": {"Ru69": 0.23, "Ru66": 0.21, "Ru65": 0.19}, "spin_on_the_near_atoms_muB": 0.0, "shift_of_the_oxide's_bands_eV_by_distance_from_that_interface": {"4 Å": 0.05, "7 Å": 0.03, "10 Å": 0.02, "12 Å": 0.01, "15 Å": 0.0}}, "PBEsol": {"those_edges_as_the_layer_of_defects_shifts_them_eV": {"valence": -1.95, "conduction": 1.67}, "peaks_that_it_adds_in_that_gap": "none found", "bader_electrons_gained_by_the_electrode": -0.56, "bader_charges": {"C216": -0.62, "Ru69": 0.2, "Ru66": 0.16, "Ru65": 0.33}, "their_changes_from_the_clean_stack": {"Ru69": 0.2, "Ru66": 0.19, "Ru65": 0.18}, "spin_on_the_near_atoms_muB": 0.0, "shift_of_the_oxide's_bands_eV_by_distance_from_that_interface": {"4 Å": 0.04, "7 Å": 0.02, "10 Å": 0.01, "12 Å": 0.01, "15 Å": 0.0}}}, "run_times": ["survey of an interstitial's places with the learned potential PET-MAD (216 atoms): 119 s on 16 vCPUs (AMD EPYC).", "search of the defect's forms with the learned potential PET-MAD (216 atoms): 394 s on 16 vCPUs (AMD EPYC).", "relaxation with r²SCAN, 8 runs (215 to 216 atoms): 51 to 890 s each on 16 vCPUs (AMD EPYC, Intel Xeon).", "single point with r²SCAN, 4 runs (215 to 216 atoms): 232 to 1,350 s each on 16 vCPUs (AMD EPYC, Intel Xeon, Intel Xeon 6975P-C).", "relaxations with a learned potential, and not DFT (216 atoms): 6 s on one shared H100.", "single point with HSE06 (215 atoms): 897 s on one H200.", "single point with HSE06 (215 atoms): 46 s on one H100.", "single point with HSE06 (216 atoms): 1,160 s on 32 vCPUs (AMD EPYC).", "single point with LAK, 2 runs (215 to 216 atoms): 1,353 to 1,541 s each on 16 vCPUs (AMD EPYC).", "single point with PBEsol, 2 runs (215 to 216 atoms): 260 to 488 s each on 16 vCPUs (AMD EPYC, Intel Xeon)."]}